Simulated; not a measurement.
{"formula": "Hf3TiAl8", "space_group": "R3m", "property": "orbital make-up of the electronic states", "method": {"name": "r²SCAN, with Löwdin's projections of the states", "program": "our DFT code", "known_error": "In our tests on 61 crystals, our DFT code and VASP agreed within 0.05 eV on a centre and 1 point on a share nine times in ten, but another choice of orbitals often changes a share by 10 to 60% of itself, and typically moves a centre by 0.1 eV, or by 0.3 for an early metal's d and 0.7 for a metal's p."}, "notes": ["Our DFT code projects the states on free atoms' orbitals, made orthogonal by Löwdin's method, and our own script averages over energy, so counts and shares are approximate.", "A shell's centre is the mean energy of the middle 80% of its filled states, over all its element's atoms, and its marks are the means around their 10% and 90% points. Its count includes its share of the bonds, so a formally empty shell has one too.", "Energies are from the Fermi level, and states are counted down to −17 eV. A shell may have gaps between its marks, so its centre is a mean and needn't be a level. Weight in a distant band can pull a mark far out, and the centre too.", "Densities of states are of both spins, and are converged to about 5%, except beside narrow peaks and in dips. Those at the Fermi level are averaged over about 0.1 eV, so beside a steep edge they take in its tail.", "The rest of the states lies in shells that aren't named, such as most elements' outer s, or in no orbital, as between the atoms. Most metals' empty p shells aren't projected on, so their neighbours' counts and shares take in part of that weight.", "These states are calculated without spin–orbit coupling, which would split Hf 5d."], "values": {"filled_shells": {"Hf 5d": {"electrons_per_atom": 3.2, "centre_eV": -2.03, "lower_mark_eV": -5.4, "upper_mark_eV": -0.4}, "Ti 3d": {"electrons_per_atom": 2.9, "centre_eV": -1.32, "lower_mark_eV": -3.8, "upper_mark_eV": -0.2}, "Al 3p": {"electrons_per_atom": 2.3, "centre_eV": -4.08, "lower_mark_eV": -8.3, "upper_mark_eV": -1.3}}, "states_at_the_fermi_level_per_eV_per_atom": 0.23, "mean_states_per_eV_per_atom_in_ranges_from_the_fermi_level": {"−1.5 to 0 eV": 0.53, "−0.3 to 0 eV": 0.44, "0 to 0.3 eV": 0.19, "0 to 1.5 eV": 0.59}, "shares_at_the_fermi_level_percent": {"Hf 5d": 54, "Ti 3d": 29, "Al 3p": 7, "the rest": 10}, "states_at_the_fermi_level_per_eV_per_atom_of_its_element": {"Hf 5d": 0.49, "Ti 3d": 0.79, "Al 3p": 0.023}}, "structure": {"cell": {"a": 5.226, "c": 25.577}, "sites": [["Hf", "3a", 0, 0, 0], ["Hf", "3a", 0, 0, 0.126], ["Hf", "3a", 0, 0, 0.5015], ["Ti", "3a", 0, 0, 0.6258], ["Al", "3a", 0, 0, 0.3132], ["Al", "3a", 0, 0, 0.8134], ["Al", "9b", 0.1669, 0.8331, 0.3961], ["Al", "9b", 0.1666, 0.8334, 0.8971]], "relaxed_in": "r²SCAN", "starting_structure": "a calculated one from the Alexandria database"}, "ground_state": {"method": "r²SCAN", "program": "our DFT code", "energy_above_hull_meV_per_atom": 26, "magnetic_order": "none"}, "notes_on_the_results": {"notes": ["Within 1.5 eV of the Fermi level the density of states, per eV and atom and averaged over about 0.1 eV, is highest (0.81) at +1.35 eV. Within 1.5 eV of the Fermi level it is lowest (0.15) at +0.10 eV."]}, "run_times": {"this_property": ["Our DFT code, r²SCAN single point with density of states (12 atoms, 8×8×8 k-mesh, 15×15×15 k-mesh for the density of states): 48 s on 16 vCPUs (AMD EPYC)."]}}